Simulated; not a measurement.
{"formula": "Ba3Al2Si2", "space_group": "Immm", "property": "relaxed structure and formation energy", "method": {"name": "r²SCAN", "program": "dft", "known_error": "On alloys and other crystals with few anions or none in our tests, it missed measured formation enthalpies by 0.05 eV per atom and volumes by 1.5% on average."}, "notes": ["A learned potential took the relaxation's first steps, and DFT finished it. No distortion of lower symmetry was looked for, except any that an order of spins or orbitals brings, so the crystal may be unstable against one.", "The hull is built from a list of measured and predicted phases of these elements, in the same method. Most of those were relaxed by a learned potential and then loosely by DFT, which in a few left the potential's cell as it was.", "The states at the Fermi level are averaged over about 0.1 eV.", "A label such as Ba1 counts that element's sites, in the structure's order.", "The formation energy is relative to bcc Ba, fcc Al and diamond Si.", "Our list of phases has no other structure of this formula, so none was compared."], "caution": "Some of these results are doubtful; see the notes after them.", "values": {"formation_energy_eV_per_atom": -0.46, "energy_above_hull_meV_per_atom": 0, "cohesive_energy_eV_per_atom": 3.69, "band_gap_eV": 0.0, "states_at_fermi_level_per_eV_per_atom": 0.39, "unenhanced_sommerfeld_coefficient_mJ_per_K2_per_mol_of_atoms": 0.92, "density_g_per_cm3": 3.91, "volume_Å3_per_atom": 31.65, "magnetic_order": "none", "dimensions_of_bonding": 3, "is_polar": false, "nearest_neighbours_Å": {"Al–Si": 2.55, "Ba–Al": 3.51}, "neighbours": {"Ba1": "8 Al at 3.60 Å, 4 Si at 3.70 Å and 6 Ba (4 at 4.27 and 2 at 4.31 Å)", "Ba2": "2 Al at 3.51 Å, 5 Si (4 at 3.51 and 1 at 3.64 Å) and 8 Ba (4 at 4.26, 2 at 4.27 and 2 at 4.31 Å)", "Al": "2 Si at 2.55 Å, 1 Al at 2.60 Å and 6 Ba (2 at 3.51 and 4 at 3.60 Å)", "Si": "2 Al at 2.55 Å (115° apart) and 7 Ba (4 at 3.51, 1 at 3.64 and 2 at 3.70 Å)"}, "lowest_mixture_of_other_formulas": [{"formula": "Ba3Al4Si2", "space_group": "Cmcm", "share_of_atoms": 0.429, "formation_energy_eV_per_atom": -0.414, "structure_is_from": "our own calculations"}, {"formula": "Ba2Si", "space_group": "Pnma", "share_of_atoms": 0.286, "formation_energy_eV_per_atom": -0.448, "structure_is_from": "the Materials Project"}, {"formula": "BaAlSi", "space_group": "P-6m2", "share_of_atoms": 0.286, "formation_energy_eV_per_atom": -0.469, "structure_is_from": "the Materials Project"}], "energy_above_that_mixture_meV_per_atom": -21}, "measured": ["Measured at an unlisted temperature: a = 4.204 Å, b = 5.081 Å and c = 19.570 Å (Zeitschrift für Naturforschung B 32, 1349, 1977; COD 7221269). The relaxed volume is 6.0% larger. In the measured cell, the relaxed fractional coordinates put every atom within 0.02 Å of its measured place.", "Measured: volume 29.86 Å³/atom (diffraction)."], "structure": {"cell": {"a": 4.309, "b": 5.151, "c": 19.964}, "sites": [["Ba", "2a", 0, 0, 0], ["Ba", "4j", 0.5, 0, 0.1845], ["Al", "4i", 0, 0, 0.4348], ["Si", "4j", 0.5, 0, 0.3667]], "relaxed_in": "r²SCAN", "before_relaxation": {"source": "a measured one from the Crystallography Open Database", "space_group": "Immm", "cell": {"a": 4.204, "b": 5.081, "c": 19.57}, "sites": [["Ba", "2a", 0, 0, 0], ["Ba", "4j", 0.5, 0, 0.185], ["Al", "4i", 0, 0, 0.4357], ["Si", "4j", 0.5, 0, 0.3665]]}}, "notes_on_the_results": {"notes": ["Its volume ends 6% larger than in the measured structure from which it began, which is beyond the usual error.", "The relaxed crystal is itself among the listed phases, one from the Materials Project, and the Materials Project or the COD lists a sample in its space group.", "No moments survive from a start with parallel spins."]}, "run_times": {"relaxation_and_ground_state": ["r²SCAN single point, 4 runs (7 atoms): from 3 s (160 k-points, light settings) to 9 s (160 k-points, spin-polarised, light settings) on 4 vCPUs (AMD EPYC), summing to 26 s.", "r²SCAN relaxation (7 atoms, 240 k-points, 4 steps): 9 s on 16 vCPUs (AMD EPYC).", "r²SCAN single point with band energies (7 atoms, 200 k-points, bands at 220 k-points): 5 s on 16 vCPUs (AMD EPYC).", "Together these used 5.5 vCPU-minutes."]}}